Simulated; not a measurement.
{"formula": "Co4Al3Ge", "space_group": "Pmmm", "property": "surface energy and work function", "of": {"face": "(0 1 1)", "terminations": ["half a plane of CoAl, with CoAl at 0.90 Å and CoGe at 1.77 Å beneath it as cut", "half a plane of CoAl, with CoAl at 0.90 Å and CoGe at 1.77 Å beneath it as cut"]}, "method": {"name": "r²SCAN on a slab", "program": "dft", "known_error": "In our r²SCAN tests on four faces of Fe and Ni, work functions were 0.25 to 1.0 eV too low, and Fe's mean surface energy matched measurement; other magnets' are untested."}, "notes": ["The slab was started in the crystal's magnetic order, and no other was tried at the face.", "The surface stress is rough: in our test on one face of a metal, it went from 0.8 to 1.9 N/m with the mesh and the thickness.", "The moments are sizes, for each element's outermost atoms, however deep those lie. Each is within a sphere whose radius is about 0.4 of its atom's shortest bond, so a change in that bond at the face changes the value by that alone.", "The cut leaves half of one plane on each side, and a face that ends in a whole plane can have very different values.", "The cut breaks 38.4 Co–Al (2.46 to 2.50 Å), 15.4 Co–Co (2.75 to 2.83 Å), 7.7 Al–Al (2.76 to 2.83 Å), 7.7 Al–Ge (2.81 Å) and 7.7 Co–Ge (2.46 Å) bonds per nm², for the two new faces together.", "The slab's two sides end in the same planes, but their atoms may lie differently, so its energy and stress are their means, and any pair of numbers has one for each.", "The slab is bare and stoichiometric. A learned potential (PET-OMat) chose its cut and starting positions, from which r²SCAN relaxed it, with its middle held. A reconstruction may have been missed, and no other thickness was tried.", "The remaining notes are on the crystal's structure and ground state.", "r²SCAN puts the magnetic metals Cr, Fe and Co too low in energy beside many of their compounds, so one that has been made can seem unstable, most of all where that element is among its competing phases.", "r²SCAN can give a metal moments that are too large, or that the real one lacks, and can choose the wrong order."], "caution": "Some of these results are doubtful; see the notes after them.", "values": {"mean_surface_energy_J_per_m2": 2.49, "work_function_eV": [4.24, 4.1], "mean_tensile_surface_stress_averaged_over_directions_N_per_m": 2.5, "outer_atoms_move_out_from_slab_middle_A": [{"Al": -0.1, "Co": -0.04}, {"Al": -0.07, "Co": -0.08}], "moment_within_spheres_of_topmost_atoms_μB": [{"Co": 1.65}, {"Co": 1.51}], "their_moment_within_spheres_in_the_crystal_μB": [{"Co": 0.78}, {"Co": 0.78}]}, "structure": {"cell": {"a": 2.887, "b": 3.994, "c": 7.982}, "sites": [["Co", "1a", 0, 0, 0], ["Co", "1c", 0, 0, 0.5], ["Co", "2r", 0, 0.5, 0.2565], ["Al", "1f", 0.5, 0.5, 0], ["Al", "2s", 0.5, 0, 0.2448], ["Ge", "1h", 0.5, 0.5, 0.5]], "relaxed_in": "r²SCAN", "starting_structure": "a calculated one from the Alexandria database", "slab": {"atoms": 48, "thickness_A": 10.6, "surface_cell": {"a": 2.89, "b": 18.04, "gamma": 90.0}}}, "ground_state": {"method": "r²SCAN", "program": "dft", "energy_above_hull_meV_per_atom": 27, "magnetic_order": "antiferromagnetic"}, "notes_on_the_results": {"notes": ["The final run leaves forces of up to 0.57 eV/Å, so the slab isn't fully relaxed.", "Another cut of this face gives 2.47 J/m², as the mean of its two sides.", "The remaining notes are on the crystal's structure and ground state.", "In its magnetic order, a distortion strains the crystal by up to 1.4%, which is averaged out in the structure that is given."]}, "run_times": {"this_property": ["The learned potential PET-OMat, first guess at the structure, which DFT may not use (16 atoms): 11 s on 4 vCPUs (AMD EPYC).", "The learned potential PET-OMat, screening and relaxations of candidate slabs, 3 runs (at most 96 atoms): from 25 s (1 face) to 1.7 min (12 faces) on 16 vCPUs, summing to 2.8 min.", "r²SCAN relaxation in a fixed cell, 4 runs (spin-polarised, cell with vacuum): from 80 s (32 atoms, 65 k-points, 5 steps) to 4.5 min (48 atoms, 26 k-points, 6 steps) on 16 vCPUs, summing to 10 min.", "r²SCAN single point, 7 runs (spin-polarised): from 45 s (16 atoms, 1,083 k-points) to 3.0 min (48 atoms, 57 k-points, cell with vacuum) on 16 vCPUs, summing to 13 min.", "Together these used 6.9 vCPU-hours.", "These runs were for 4 cuts of its faces together."]}}